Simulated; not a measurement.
{"formula": "HgNi2TeO6", "space_group": "R3", "property": "refractive index and optical absorption", "method": {"name": "r²SCAN+U by independent particles, moved to HSE06's gap, without excitons, local fields, phonons or spin–orbit coupling", "program": "dft", "known_error": "We have no test on magnets, and in our tests on 54 other crystals with direct gaps over 1.2 eV, it missed the refractive index measured below the gap by 3% on average."}, "notes": ["In a magnet one shift for all transitions is crude, and those within an ion's own shell, which colour many such crystals, are missing. If p, d or f levels of Hg and Te form a band edge, spin–orbit coupling mixes them, which can brighten a weak or forbidden transition, though not one that parity forbids, and can shrink the spread between polarisations.", "The onsets share the error of HSE06's gap. In our tests on 44 magnetic insulators of 3d metals, HSE06 missed the measured gap, mostly an edge of absorption, by 0.7 eV on average, and was usually too wide.", "The remaining notes are on the crystal's structure and ground state.", "In our tests on oxides of divalent Mn or Ni, the gap in r²SCAN with a U was mostly too narrow, by up to 1.8 eV.", "r²SCAN+U can choose the wrong magnetic order, or give one to a crystal that really has none."], "structure": {"cell": {"a": 5.296, "c": 14.253}, "sites": [["Hg", "3a", 0, 0, 0], ["Ni", "3a", 0, 0, 0.2215], ["Ni", "3a", 0, 0, 0.7378], ["Te", "3a", 0, 0, 0.5361], ["O", "9b", 0.0145, 0.3423, 0.1397], ["O", "9b", 0.082, 0.7176, 0.2944]], "relaxed_in": "r²SCAN+U (U = 2.4 eV on Ni)", "starting_structure": "a calculated one from the Alexandria database"}, "values": {"refractive_index_at_long_wavelengths": 2.15, "electronic_permittivity": 4.6, "refractive_index_at_589_nm": 2.24, "refractive_index_at_589_nm_by_polarisation": {"across c": 2.26, "along c": 2.19}, "birefringence_at_long_wavelengths": 0.059, "birefringence_at_589_nm": 0.072, "abbe_number": null, "onset_of_direct_absorption_at_1_per_μm_eV": 2.72, "onset_above_band_gap_eV": 0.52, "onset_of_direct_absorption_at_10_per_μm_eV": 3.89, "direct_absorption_at_589_nm_per_μm": 0, "efficiency_of_an_ideal_solar_cell_0.5_μm_thick_by_direct_absorption_percent": 8.3}, "ground_state": {"method": "r²SCAN+U", "program": "dft", "energy_above_hull_meV_per_atom": 32, "magnetic_order": "ferrimagnetic"}, "notes_on_the_results": {"notes": ["Every transition is moved up by 0.95 eV, which makes the least direct gap 2.39 eV, as in HSE06. The band gap in HSE06 is 2.19 eV, and without phonons nothing is absorbed between the two.", "The transition across r²SCAN+U's least direct gap, at Γ, is weak: its Kane energy 2|p|²/m is 0.55 eV, as a mean over polarisations (0.82 across c and 0.00 along c). That is summed over the 2 transitions within about 0.03 eV of the lowest. The first transition at that point whose mean Kane energy is 1 eV or more lies 0.62 eV higher.", "Direct absorption that is under 1 per μm, but can still matter in a thick piece, begins at the least direct gap of 2.39 eV.", "Some polarisation reaches 1 per μm at 2.65 eV, and at 2.98 eV all of them do, a spread of 0.33 eV. By axis, it is first reached at 2.65 eV across c and 2.98 eV along c.", "Up to 9 eV, the mean ε₂, smoothed by 0.1 eV, has a peak of 3.9 at 5.8 eV.", "The mean index rises by 0.0934 from 656 to 486 nm, for an Abbe number of 13.3, which doesn't count, since the crystal absorbs at or near those wavelengths.", "Sunlight (AM1.5G) offers 10.7 mA/cm² above the band gap of 2.19 eV, of which a film 500 nm thick on a mirror, with no reflection at its front, absorbs 4.8 by direct transitions. With only the radiative loss of a perfect absorber with that gap, a film's efficiency would be 8.3%.", "The remaining notes are on the crystal's structure and ground state.", "Its opposed Ni moments are equal, as in an antiferromagnet, and it counts as ferrimagnetic only because no symmetry relates their sites."]}, "run_times": {"this_property": ["HSE06 single point (10 atoms, 4×4×4 k-mesh, spin-polarised): 25 s on 16 vCPUs (Intel Xeon).", "r²SCAN+U single point with independent-particle optics (10 atoms, 7×7×7 k-mesh, 92 bands, k·p interpolation between the k-points, spin-polarised): 2.9 min on 4 vCPUs (Intel Xeon).", "r²SCAN+U single point with independent-particle optics (10 atoms, 7×7×7 k-mesh, 1 k-point for the optics, 24 empty bands, spin-polarised): 2.9 min on 4 vCPUs (Intel Xeon).", "Together these used 29 vCPU-minutes."]}}